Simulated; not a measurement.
{"formula": "Mg2SnS4", "space_group": "Pnma", "property": "Bader charges", "method": {"name": "r²SCAN, with Bader's analysis of the density", "program": "our DFT code", "known_error": "In our tests on over 100 crystals, our DFT code's and VASP's mean charges of an element differed by 0.01 e in the median, and by about 0.3 e at most, in perchlorates, where our DFT code's match a calculation with all the electrons."}, "notes": ["A Bader charge is not an oxidation state: in a salt it's usually smaller, and in an alloy it also counts how the atoms share the space.", "Our own script averages the atoms' charges, and gives any maximum of the density on a bond between two like atoms of a non-metal or metalloid to those atoms.", "The values leave out spin–orbit coupling.", "The remaining notes are on the crystal's structure and ground state.", "The gap in r²SCAN is typically 20 to 30% too narrow, by our tests."], "values": {"mean_charges_e": {"Mg": 1.71, "Sn": 1.61, "S": -1.25}, "mean_basin_volumes_Å3": {"Mg": 5.9, "Sn": 18.0, "S": 30.8}}, "structure": {"cell": {"a": 13.011, "b": 7.541, "c": 6.242}, "sites": [["Mg", "4a", 0, 0, 0], ["Mg", "4c", 0.2306, 0.25, 0.4987], ["Sn", "4c", 0.41, 0.25, 0.9247], ["S", "4c", 0.0752, 0.25, 0.7511], ["S", "4c", 0.4078, 0.25, 0.3036], ["S", "8d", 0.1683, 0.5041, 0.2428]], "relaxed_in": "r²SCAN", "starting_structure": "a calculated one from the Materials Project"}, "ground_state": {"method": "r²SCAN", "program": "our DFT code", "energy_above_hull_meV_per_atom": 10, "magnetic_order": "none"}, "run_times": {"this_property": ["Our DFT code, r²SCAN single point with Bader charges (28 atoms, 64 k-points): 14 s on 16 vCPUs (AMD EPYC)."]}}